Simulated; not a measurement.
{"formula": "Ba2V(BO3)2", "space_group": "C2/m", "property": "phonon spectrum", "method": {"name": "harmonic phonons by finite displacements in r²SCAN+U", "program": "The DFT code for the forces and phonopy 4.13 for the interpolation, with our own scripts for the force constants and sums", "known_error": "In our tests of r²SCAN on magnetic insulators, mostly with a U, the highest optical frequency at Γ, without any longitudinal shift, was typically 1% from the measured one and at worst 35% (17 crystals), and the entropy, which lacks the spins' part, up to 22% too low (4)."}, "notes": ["The force constants are from frozen waves at 8 distinct wavevectors, on a superlattice that is at least 10 Å across.", "Its magnetic state has less symmetry than its space group, as has any distortion that comes with it, which can split modes, and where it makes two kinds of one named point, the softer is listed.", "The LO–TO splitting is from Born charges and ε∞ found by perturbation theory with PBEsol+U, on the crystal as relaxed in PBEsol+U, with a U of 2.4 eV on V, so the longitudinal modes and the highest frequency are less sure than the rest.", "The optical frequencies at Γ are without the shift of the longitudinal modes.", "The sums over the modes are given whether or not the crystal survives to each temperature, and leave out anharmonicity, thermal expansion and the spins' part.", "An instability between the calculated wavevectors could be missed, as could a weak one to a uniform strain.", "The Debye temperature is that of a Debye spectrum with the same mean frequency, and can lie far from the usual one, which rests on the sound waves.", "Wavevectors q are in the reciprocal axes of the conventional cell.", "The remaining notes are on the crystal's structure and ground state.", "In our tests on oxides, the gap in r²SCAN with a U missed measured ones by 0.5 eV on average, and was about as often too wide as too narrow.", "r²SCAN+U can choose the wrong magnetic order, or give one to a crystal that really has none."], "caution": "Some of these results are doubtful; see the notes after them.", "values": {"has_imaginary_modes": false, "highest_frequency_cm-1": 1324, "optical_frequencies_at_gamma_cm-1": [64, 74, 102, 120, 160, 163, 170, 171, 213, 219, 231, 246, 267, 288, 290, 303, 319, 338, 569, 570, 585, 592, 739, 776, 922, 935, 1188, 1202, 1213, 1218], "highest_longitudinal_frequency_at_gamma_cm-1": 1323, "frequencies_at_zone_boundary_cm-1": {"q = (0, 0, 1/2)": [51, 53, 64, 69, 95, 102, 162, 162, 168, 170, 179, 202, 212, 222, 239, 271, 297, 302, 312, 327, 364, 562, 576, 584, 592, 756, 778, 929, 932, 1188, 1199, 1209, 1225], "q = (1/2, 1/2, 0)": [52, 77, 80, 110, 115, 126, 139, 164, 173, 199, 202, 213, 247, 249, 265, 266, 277, 284, 307, 344, 354, 579, 580, 598, 604, 740, 775, 918, 927, 1190, 1204, 1209, 1316], "q = (1/2, 1/2, 1/2)": [66, 70, 86, 112, 120, 143, 147, 157, 177, 205, 210, 219, 233, 260, 261, 268, 269, 286, 303, 349, 352, 574, 584, 599, 602, 748, 773, 918, 925, 1194, 1214, 1229, 1265], "q = (1, 0, 1/2)": [69, 73, 80, 111, 119, 124, 152, 180, 181, 182, 194, 223, 237, 261, 263, 264, 269, 303, 326, 327, 354, 570, 572, 609, 616, 747, 772, 920, 928, 1184, 1193, 1217, 1313], "q = (1, 0, 0)": [71, 77, 84, 110, 112, 145, 149, 155, 183, 195, 207, 209, 233, 236, 248, 280, 280, 287, 332, 340, 342, 562, 580, 611, 613, 742, 776, 920, 927, 1181, 1196, 1252, 1277]}, "dispersion_cm-1": {"(ζ, 0, 0)": {"ζ = 0": [0, 0, 0, 64, 74, 102, 123, 160, 163, 170, 192, 213, 223, 231, 246, 267, 288, 303, 315, 338, 368, 569, 570, 585, 595, 742, 776, 922, 935, 1188, 1202, 1213, 1317], "ζ = 1/2*": [47, 56, 85, 94, 98, 117, 136, 161, 168, 175, 195, 206, 213, 248, 263, 270, 289, 301, 323, 339, 343, 563, 577, 600, 604, 742, 776, 923, 930, 1184, 1199, 1224, 1304], "ζ = 1": [71, 77, 84, 110, 112, 145, 149, 155, 183, 195, 207, 209, 233, 236, 248, 280, 280, 287, 332, 340, 342, 562, 580, 611, 613, 742, 776, 920, 927, 1181, 1196, 1252, 1277]}, "(0, ζ, 0)": {"ζ = 0": [0, 0, 0, 64, 74, 102, 120, 160, 170, 171, 185, 213, 219, 244, 256, 267, 288, 290, 303, 319, 406, 569, 572, 585, 592, 739, 776, 922, 935, 1188, 1213, 1218, 1311], "ζ = 1/2*": [53, 77, 92, 100, 113, 127, 139, 171, 182, 196, 211, 215, 231, 237, 268, 269, 277, 291, 304, 341, 355, 576, 586, 598, 600, 740, 775, 915, 929, 1190, 1209, 1227, 1299], "ζ = 1": [71, 77, 84, 110, 112, 145, 149, 155, 183, 195, 207, 209, 233, 236, 248, 280, 280, 287, 332, 340, 342, 562, 580, 611, 613, 742, 776, 920, 927, 1181, 1196, 1252, 1277]}, "(0, 0, ζ)": {"ζ = 0": [0, 0, 0, 64, 74, 102, 160, 163, 169, 170, 185, 213, 219, 231, 246, 267, 288, 298, 303, 338, 360, 569, 570, 585, 592, 760, 776, 923, 935, 1188, 1202, 1213, 1222], "ζ = 1/4*": [26, 35, 54, 76, 77, 101, 161, 165, 166, 174, 179, 210, 213, 225, 243, 269, 297, 299, 303, 334, 362, 565, 574, 585, 592, 758, 777, 926, 934, 1188, 1201, 1211, 1224], "ζ = 1/2": [51, 53, 64, 69, 95, 102, 162, 162, 168, 170, 179, 202, 212, 222, 239, 271, 297, 302, 312, 327, 364, 562, 576, 584, 592, 756, 778, 929, 932, 1188, 1199, 1209, 1225]}}, "density_of_states": {"bin_width_cm-1": 100, "percent_of_modes": [11, 20, 23, 10, 0, 9, 3, 6, 0, 6, 0, 3, 8, 1]}, "mean_frequency_cm-1": 449, "mean_frequency_by_element_cm-1": {"Ba": 108, "V": 243, "B": 884, "O": 453}, "debye_temperature_of_the_mean_frequency_K": 862, "widest_gap_cm-1": 246, "branch_groups": [{"branches": 21, "range_cm-1": [0, 406], "kinetic_energy_percent": {"O": 52, "Ba": 29, "V": 14}}, {"branches": 4, "range_cm-1": [562, 616], "kinetic_energy_percent": {"O": 90}}, {"branches": 1, "range_cm-1": [739, 760], "kinetic_energy_percent": {"B": 81, "O": 19}}, {"branches": 1, "range_cm-1": [772, 778], "kinetic_energy_percent": {"B": 80, "O": 20}}, {"branches": 2, "range_cm-1": [915, 935], "kinetic_energy_percent": {"O": 99}}, {"branches": 4, "range_cm-1": [1181, 1324], "kinetic_energy_percent": {"B": 74, "O": 26}}], "zero_point_energy_meV_per_atom": 83.6, "vibrational_free_energy_meV_per_atom": {"50 K": 83, "100 K": 81, "200 K": 71, "298 K": 54, "600 K": -33, "1000 K": -199}, "vibrational_entropy_J_per_K_mol_atoms": {"50 K": 1.8, "100 K": 5.9, "200 K": 13.8, "298 K": 20.1, "600 K": 33.9, "1000 K": 45.6}, "isochoric_heat_capacity_J_per_K_mol_atoms": {"50 K": 3.6, "100 K": 8.6, "200 K": 14.3, "298 K": 17.3, "600 K": 21.8, "1000 K": 23.6}, "isochoric_specific_heat_at_298_K_J_per_g_K": 0.43, "mean_on_site_force_constant_N_per_m": {"Ba": 117, "V": 201, "B": 589, "O": 284}, "rms_displacement_along_one_axis_at_298_K_Å": null, "rms_displacement_along_one_axis_at_0_K_Å": null, "rms_displacement_by_axis_at_298_K_Å": null}, "structure": {"cell": {"a": 9.407, "b": 5.352, "c": 6.343, "beta": 118.47}, "sites": [["Ba", "4i", 0.2168, 0, 0.6785], ["V", "2a", 0, 0, 0], ["B", "4i", 0.4232, 0, 0.2323], ["O", "4i", 0.2654, 0, 0.1912], ["O", "8j", 0.0033, 0.2767, 0.2511]], "relaxed_in": "r²SCAN+U (U = 1 eV on V)", "starting_structure": "a calculated one from the Open Quantum Materials Database"}, "ground_state": {"method": "r²SCAN+U", "program": "dft", "energy_above_hull_meV_per_atom": 0, "magnetic_order": "antiferromagnetic"}, "notes_on_the_results": {"notes": ["No mode is imaginary at the wavevectors that were calculated. Between them the interpolation dips to 4i cm⁻¹ in a few modes, which is probably its own error.", "The zone's boundary is listed only where a wave doubles the cell. The softest mode there has 71% of its kinetic energy on Ba and 25% on O, and moves the atoms mostly along b.", "The displacements are unsettled and may be far off, and the sums at 50 to 200 K are less sure than the rest, since they rest on the longest waves, which the interpolation makes too soft.", "The forces are those of its calculated antiferromagnetic order at 0 K.", "The dispersion's lines are in the reciprocal axes of the conventional cell, and run from Γ up to the wave that doubles the primitive cell. A point with * is interpolated, which is least sure for the lowest branches, and can make a real mode imaginary. At ζ = 0 the longitudinal modes have their shift for that direction. The moments make some equivalent directions unlike. Each line is only one of those, and its indices don't say which. Here the interpolation may well make the lowest modes too soft.", "The remaining notes are on the crystal's structure and ground state.", "The lowest calculated mixture of competing phases rests on the fitted energy of V, with which that metal's compounds are usually off by 0.1 eV for each of its atoms, and seldom by over 0.3. Alloys and other metal-rich compounds of V are left out in r²SCAN+U, and one of them might lower the mixture."]}, "run_times": {"this_property": ["r²SCAN+U single point, 163 runs (spin-polarised): from 11 s (22 atoms, 96 k-points) to 52 s (44 atoms, 48 k-points) on 16 vCPUs, summing to 87 min.", "PBEsol+U single point (22 atoms, 36 k-points, spin-polarised): 20 s on 4 vCPUs (AMD EPYC).", "PBEsol+U single point (22 atoms, 144 k-points, spin-polarised): 25 s on 16 vCPUs (AMD EPYC).", "PBEsol+U relaxation (22 atoms, 36 k-points, spin-polarised, 7 steps): 14 s on 16 vCPUs (AMD EPYC).", "PBEsol+U single point with band energies, 2 runs (22 atoms, 144 k-points, spin-polarised): 25 s (bands at 29 k-points) and 48 s (bands at 147 k-points) on 16 vCPUs (AMD EPYC).", "PBEsol+U DFPT permittivity and Born charges with their ground state (22 atoms, 60 k-points, further k-points of its own for the field's response, spin-polarised): 54 s on 16 vCPUs (AMD EPYC).", "phonopy, phonon spectrum and thermal properties from given force constants (11 atoms): 6 s on 4 vCPUs (AMD EPYC).", "phonopy, phonon density of states from given force constants (11 atoms): 4 s on 4 vCPUs (AMD EPYC).", "phonopy, phonon dispersion from given force constants (11 atoms): 2 s on 4 vCPUs (AMD EPYC).", "Together these used 24 vCPU-hours."]}}